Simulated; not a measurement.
{"formula": "NaAcOSe", "space_group": "P4/nmm", "property": "electric field gradients and quadrupole couplings", "method": {"name": "r²SCAN", "program": "dft", "known_error": "In our tests on 74 crystals, 83 quadrupole couplings of various elements lay typically 10% from the measured ones, and within 25% four times in five, though small ones can be far off."}, "notes": ["The gradients are for atoms at rest. Vzz is the tensor's principal value of largest size. A coupling is the size of eQVzz/h, for the isotope's tabulated quadrupole moment Q (Stone, IAEA, INDC(NDS)-0833, 2021).", "We haven't compared a gradient at Ac with measurement, so the known error doesn't cover it.", "The values leave out spin–orbit coupling.", "The remaining notes are on the crystal's structure and ground state.", "The gap in r²SCAN is typically 20 to 30% too narrow, by our tests.", "With spin–orbit coupling a gap in r²SCAN is usually too narrow, so it needn't be nearer the real one than the gap without."], "structure": {"origin_choice": 2, "cell": {"a": 4.296, "c": 9.886}, "sites": [["Na", "2a", 0.75, 0.25, 0], ["Ac", "2c", 0.25, 0.25, 0.374], ["O", "2b", 0.75, 0.25, 0.5], ["Se", "2c", 0.25, 0.25, 0.8103]], "relaxed_in": "r²SCAN", "starting_structure": "a calculated one from the Alexandria database"}, "values": {"sites": {"Na": {"Vzz_1e21_V_per_m2": -0.85, "asymmetry": 0.0, "Vzz_axis": "along c", "isotope": "23Na", "quadrupole_coupling_size_MHz": 2.14, "highest_NQR_line_MHz": 1.07}, "Ac": {"Vzz_1e21_V_per_m2": 27.7, "asymmetry": 0.0}, "O": {"Vzz_1e21_V_per_m2": 0.22, "asymmetry": 0.0, "isotope": "17O", "quadrupole_coupling_size_MHz": 0.138, "highest_NQR_line_MHz": 0.041}, "Se": {"Vzz_1e21_V_per_m2": 0.48, "asymmetry": 0.0}}}, "ground_state": {"method": "r²SCAN", "program": "dft", "energy_above_hull_meV_per_atom": 16, "magnetic_order": "none"}, "run_times": {"this_property": ["r²SCAN single point with electric field gradients (8 atoms, 216 k-points): 13 s on 4 vCPUs (Intel Xeon)."]}}